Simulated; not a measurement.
{"formula": "Tl2Hg3Se4", "space_group": "C2/c", "property": "an insulator's quasiparticle gap, with spin–orbit coupling", "method": {"name": "G₀W₀ with spin–orbit coupling, starting from the crystal as relaxed in r²SCAN+rVV10", "program": "dft", "run_in": "G₀W₀ with spin–orbit coupling", "as_run": ["G₀W₀ from r²SCAN, by the DFT code, on the structure that r²SCAN+rVV10 relaxed in the DFT code, with the screening's full dependence on frequency and without phonons. Each band edge is then moved as spin–orbit coupling moves it in r²SCAN."], "by_quantity": ["band gap, least direct gap: G₀W₀ from r²SCAN, plus r²SCAN's shift by spin–orbit coupling"], "in_general": "One step of many-body perturbation theory corrects the band edges, usually r²SCAN's. With elements beyond Ni, each then moves as spin–orbit coupling moves it in r²SCAN. Excitons and phonons are left out. On 23 heavy-atom crystals it missed measured gaps by 0.2 eV on average and 0.9 at worst, mostly too wide. Beyond those, CsF's was 0.8 too narrow. Copper's filled d levels make gaps about 1 eV too narrow, probably partly because our basis is incomplete. The DFT code calculates the quasiparticle levels, and r²SCAN's with and without the coupling. Our own scripts extrapolate the first in plane waves and k-points, interpolate them onto the crystal's denser bands, and add the coupling's effect.", "caveats": ["No parameter was fitted to measurement, but r²SCAN is G₀W₀'s usual start here because it came nearest to measured gaps in tests, which may have included this crystal."]}, "notes": ["G₀W₀ from r²SCAN, by the DFT code, on the structure that r²SCAN+rVV10 relaxed in the DFT code, with the screening's full dependence on frequency and without phonons. Each band edge is then moved as spin–orbit coupling moves it in r²SCAN."], "caution": "Some of these results are doubtful; see the notes after them.", "values": {"band_gap_by_G₀W₀_plus_r²SCAN's_shift_by_spin–orbit_coupling_in_eV": 1.9, "least_direct_gap_by_G₀W₀_plus_r²SCAN's_shift_by_spin–orbit_coupling_in_eV": 1.97, "excess_of_the_least_direct_gap_over_the_band_gap_by_G₀W₀_plus_r²SCAN's_shift_by_spin–orbit_coupling_in_eV": 0.07}, "structure": {"cell": {"a": 12.01, "b": 6.972, "c": 13.282, "beta": 116.2}, "sites": [["Tl", "8f", 0.1661, 0.0861, 0.0472], ["Hg", "4e", 0, 0.1349, 0.25], ["Hg", "8f", 0.0572, 0.3802, 0.6528], ["Se", "8f", 0.0987, 0.3597, 0.4325], ["Se", "8f", 0.1839, 0.1026, 0.7624]], "relaxed_in": "r²SCAN+rVV10", "starting_structure": "a measured one from the Crystallography Open Database"}, "notes_on_the_results": {"notes": ["Band gap in G₀W₀, with spin–orbit coupling: 1.90 eV, indirect, from a point near k = (0.81, 0.35, −0.29) to Γ. The least direct gap is 1.97 eV, at Γ. Here k is in the reciprocal axes of the conventional cell. Without the coupling the band gap is 1.92 eV. The steps and the error that follow are of that gap.", "In r²SCAN without rVV10, G₀W₀'s two edge states lie 1.38 eV apart. With bare exact exchange in place of r²SCAN's exchange and correlation they would lie 6.6 eV apart, so screening takes back 4.6 eV. The quasiparticles' weights Z are 0.76 at the top and 0.79 at the bottom.", "Convergence: 15 k-points, with the screening and the empty bands cut off at 100 eV, give an unconverged 1.92 eV. Extrapolating the mesh, from 8 and 15 points, changes that by +0.01 eV. Extrapolating the basis, by runs with harder PAW files and cutoffs of up to 260 eV on a coarser mesh, and by a remainder that is fitted to higher cutoffs in small cells, changes it by 0.00 eV. An edge lies between the mesh's points, where the correction is interpolated. The numerical error is about ±0.06 eV, mostly from the basis."], "on_the_method": {"caveats": ["An edge lies between the mesh's points, where the correction is interpolated. The numerical error is about ±0.06 eV, mostly from the basis."], "uncertainty_of_the_calculation": {"band gap": "0.06 eV"}}}, "run_times": {"this_calculation": ["G₀W₀@r²SCAN quasiparticle energies with their ground state, 2 runs (18 atoms): 30 s (2×2×2 k-mesh, 1,283 bands, 100 eV screening cutoff) and 2.1 min (3 k-points, 2,567 bands, 165 eV screening cutoff) on 16 vCPUs.", "G₀W₀@r²SCAN quasiparticle energies with their ground state, 2 runs (18 atoms): 31 s (15 k-points, 1,283 bands, 100 eV screening cutoff) and 4.5 min (3 k-points, 4,916 bands, 260 eV screening cutoff) on 60 vCPUs (AMD EPYC).", "G₀W₀@r²SCAN quasiparticle energies with their ground state, 2 runs (18 atoms, 3 k-points): 36 s (1,283 bands, 100 eV screening cutoff) and 58 s (1,385 bands, 105 eV screening cutoff) on 4 vCPUs (AMD EPYC).", "r²SCAN+rVV10 single point with band energies, 2 runs (18 atoms, 24 k-points): 13 s (bands at 2 k-points) and 14 s (bands at 6 k-points) on 4 vCPUs (AMD EPYC).", "r²SCAN single point (18 atoms, 24 k-points): 13 s on 4 vCPUs (AMD EPYC).", "r²SCAN single point (18 atoms, 81 k-points): 30 s on 16 vCPUs (Intel Xeon).", "r²SCAN single point with band energies, 2 runs (18 atoms, 24 k-points): 36 s (bands at 34 k-points) and 71 s (bands at 55 k-points) on 16 vCPUs (Intel Xeon).", "r²SCAN single point with band energies, 2 runs (18 atoms, 24 k-points): 11 s (bands at 2 k-points) and 28 s (bands at 15 k-points) on 4 vCPUs (AMD EPYC).", "r²SCAN+SOC single point with band energies (18 atoms, 24 k-points, with a search for the band edges over many further k-points): 63 s on 16 vCPUs (Intel Xeon).", "Together these used 6.8 vCPU-hours."]}}